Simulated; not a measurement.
{"series": "added X (2.0 per nm², or 1/8 for each (1×1) cell of the unreconstructed face), on bare diamond(100), with symmetric dimers (2×1)", "what_changes": "the halogen X", "about": "These values are gathered from the members' own records, and the series may have further members that aren't given here. A pair of members is compared in the methods that have both. The methods disagree on it if two put it in opposite orders, each by more than any stated margin, and it's otherwise too close to tell if one is within that margin. Signs are counted likewise. A percentage is null where the mean size is within the margin. Agreement between methods doesn't show that they're right.", "quantities": [{"quantity": "the mean energy of 1/2 X₂(g) → X(surface), in eV", "methods_and_checks": ["r²SCAN+rVV10, on the lowest structures that a search on learned potentials and DFT's relaxations found. A mean or a change counts from the starting surface. RPBE, rev-vdW-DF2 and HSE06 are single points on the r²SCAN+rVV10 structures and lattice, and of those only rev-vdW-DF2 has dispersion. The cell keeps the untreated lattice, so a modified layer can be strained. Energies have no zero-point, thermal or spin–orbit terms, and none is a barrier. Against measurements, r²SCAN+rVV10 overbound atoms on metals by a mean 12% of their bonds (28% for halogens), where RPBE erred by 5%, and its shifts of levels were off by 38%. Both missed our marks. No binding energy was checked on a semiconductor."], "members": [{"member": "F", "note": "The added atoms lie on the surface, and break none of its back bonds.", "r²SCAN+rVV10": -3.98, "RPBE": -3.5, "rev-vdW-DF2": -3.77, "HSE06": -3.93}, {"member": "Cl", "note": "The added atoms lie on the surface, and break none of its back bonds.", "r²SCAN+rVV10": -2.27, "RPBE": -1.69, "rev-vdW-DF2": -2.13, "HSE06": -2.05}], "agreement": {"margin": 0.03, "all methods": {"on_each_member's_sign": {"agree": 2, "disagree": 0}, "on_each_pair's_order": {"agree": 1, "disagree": 0}}, "RPBE against r²SCAN+rVV10": {"on_each_member's_sign": {"agree": 2, "disagree": 0}, "on_each_pair's_order": {"agree": 1, "disagree": 0}, "mean_difference": 0.53, "mean_absolute_difference_as_percent_of_the_mean_size": 17.0, "mean_absolute_difference_in_changes_between_members_as_percent_of_their_mean_size": 5.8}, "rev-vdW-DF2 against r²SCAN+rVV10": {"on_each_member's_sign": {"agree": 2, "disagree": 0}, "on_each_pair's_order": {"agree": 1, "disagree": 0}, "mean_difference": 0.175, "mean_absolute_difference_as_percent_of_the_mean_size": 5.6, "mean_absolute_difference_in_changes_between_members_as_percent_of_their_mean_size": 4.1}, "HSE06 against r²SCAN+rVV10": {"on_each_member's_sign": {"agree": 2, "disagree": 0}, "on_each_pair's_order": {"agree": 1, "disagree": 0}, "mean_difference": 0.135, "mean_absolute_difference_as_percent_of_the_mean_size": 4.3, "mean_absolute_difference_in_changes_between_members_as_percent_of_their_mean_size": 9.9}}}, {"quantity": "the rise of the vacuum level over the slab's inside, in eV", "methods_and_checks": ["r²SCAN+rVV10, on the lowest structures that a search on learned potentials and DFT's relaxations found. A mean or a change counts from the starting surface. RPBE, rev-vdW-DF2 and HSE06 are single points on the r²SCAN+rVV10 structures and lattice, and of those only rev-vdW-DF2 has dispersion. The cell keeps the untreated lattice, so a modified layer can be strained. Energies have no zero-point, thermal or spin–orbit terms, and none is a barrier. Against measurements, r²SCAN+rVV10 overbound atoms on metals by a mean 12% of their bonds (28% for halogens), where RPBE erred by 5%, and its shifts of levels were off by 38%. Both missed our marks. No binding energy was checked on a semiconductor."], "members": [{"member": "F", "r²SCAN+rVV10": 0.27, "RPBE": 0.24, "rev-vdW-DF2": 0.24, "HSE06": 0.3}, {"member": "Cl", "r²SCAN+rVV10": 0.08, "RPBE": 0.05, "rev-vdW-DF2": 0.02, "HSE06": 0.09}], "agreement": {"margin": 0.03, "all methods": {"on_each_member's_sign": {"agree": 1, "disagree": 0, "too_close_to_tell": 1}, "on_each_pair's_order": {"agree": 1, "disagree": 0}}, "RPBE against r²SCAN+rVV10": {"on_each_member's_sign": {"agree": 2, "disagree": 0}, "on_each_pair's_order": {"agree": 1, "disagree": 0}, "mean_difference": -0.03, "mean_absolute_difference_as_percent_of_the_mean_size": 17.1, "mean_absolute_difference_in_changes_between_members_as_percent_of_their_mean_size": 0.0}, "rev-vdW-DF2 against r²SCAN+rVV10": {"on_each_member's_sign": {"agree": 1, "disagree": 0, "too_close_to_tell": 1}, "on_each_pair's_order": {"agree": 1, "disagree": 0}, "mean_difference": -0.045, "mean_absolute_difference_as_percent_of_the_mean_size": 25.7, "mean_absolute_difference_in_changes_between_members_as_percent_of_their_mean_size": 15.8}, "HSE06 against r²SCAN+rVV10": {"on_each_member's_sign": {"agree": 2, "disagree": 0}, "on_each_pair's_order": {"agree": 1, "disagree": 0}, "mean_difference": 0.02, "mean_absolute_difference_as_percent_of_the_mean_size": 11.4, "mean_absolute_difference_in_changes_between_members_as_percent_of_their_mean_size": 10.5}}}, {"quantity": "the energy to take off CX(g), in eV", "methods_and_checks": ["r²SCAN+rVV10. Each value is one local removal from the lowest structure that a search found, with ligands from within 5 Å. What stays behind was only relaxed, so a value is an upper bound, and can jump by several eV between members with the atom that was within reach and how well its hole heals. All the methods share those structures, so their agreement doesn't make such a jump a trend in etching. None has been checked against a measurement. RPBE, rev-vdW-DF2 and HSE06 are single points on the r²SCAN+rVV10 structures and lattice, and of those only rev-vdW-DF2 has dispersion. The cell keeps the untreated lattice, so a modified layer can be strained. Energies have no zero-point, thermal or spin–orbit terms, and none is a barrier."], "members": [{"member": "F", "note": "Bonds cut: 3 C–C. It had 1 of its 1 ligand already. Its own record lists a doubt.", "r²SCAN+rVV10": 8.28, "RPBE": 7.69, "rev-vdW-DF2": 8.53, "HSE06": 8.59}, {"member": "Cl", "note": "Bonds cut: 3 C–C. It had 1 of its 1 ligand already. Its own record lists a doubt.", "r²SCAN+rVV10": 8.32, "RPBE": 7.41, "rev-vdW-DF2": 8.58, "HSE06": 8.48}], "agreement": {"margin": 0.03, "all methods": {"on_each_member's_sign": {"agree": 2, "disagree": 0}, "on_each_pair's_order": {"agree": 0, "disagree": 1}}, "RPBE against r²SCAN+rVV10": {"on_each_member's_sign": {"agree": 2, "disagree": 0}, "on_each_pair's_order": {"agree": 0, "disagree": 1}, "mean_difference": -0.75, "mean_absolute_difference_as_percent_of_the_mean_size": 9.0, "mean_absolute_difference_in_changes_between_members_as_percent_of_their_mean_size": 800.0}, "rev-vdW-DF2 against r²SCAN+rVV10": {"on_each_member's_sign": {"agree": 2, "disagree": 0}, "on_each_pair's_order": {"agree": 1, "disagree": 0}, "mean_difference": 0.255, "mean_absolute_difference_as_percent_of_the_mean_size": 3.1, "mean_absolute_difference_in_changes_between_members_as_percent_of_their_mean_size": 25.0}, "HSE06 against r²SCAN+rVV10": {"on_each_member's_sign": {"agree": 2, "disagree": 0}, "on_each_pair's_order": {"agree": 0, "disagree": 1}, "mean_difference": 0.235, "mean_absolute_difference_as_percent_of_the_mean_size": 2.8, "mean_absolute_difference_in_changes_between_members_as_percent_of_their_mean_size": 375.0}}}, {"quantity": "the energy to take off CX₂(g), in eV", "methods_and_checks": ["r²SCAN+rVV10. Each value is one local removal from the lowest structure that a search found, with ligands from within 5 Å. What stays behind was only relaxed, so a value is an upper bound, and can jump by several eV between members with the atom that was within reach and how well its hole heals. All the methods share those structures, so their agreement doesn't make such a jump a trend in etching. None has been checked against a measurement. RPBE, rev-vdW-DF2 and HSE06 are single points on the r²SCAN+rVV10 structures and lattice, and of those only rev-vdW-DF2 has dispersion. The cell keeps the untreated lattice, so a modified layer can be strained. Energies have no zero-point, thermal or spin–orbit terms, and none is a barrier."], "members": [{"member": "F", "note": "Bonds cut: 3 C–C and 1 C–F. It had 1 of its 2 ligands, and took 1 from other atoms. Its own record lists a doubt.", "r²SCAN+rVV10": 8.18, "RPBE": 7.35, "rev-vdW-DF2": 8.34, "HSE06": 8.44}, {"member": "Cl", "note": "Bonds cut: 3 C–C and 1 C–Cl. It had 1 of its 2 ligands, and took 1 from other atoms. Its own record lists a doubt.", "r²SCAN+rVV10": 9.12, "RPBE": 7.83, "rev-vdW-DF2": 9.27, "HSE06": 9.2}], "agreement": {"margin": 0.03, "all methods": {"on_each_member's_sign": {"agree": 2, "disagree": 0}, "on_each_pair's_order": {"agree": 1, "disagree": 0}}, "RPBE against r²SCAN+rVV10": {"on_each_member's_sign": {"agree": 2, "disagree": 0}, "on_each_pair's_order": {"agree": 1, "disagree": 0}, "mean_difference": -1.06, "mean_absolute_difference_as_percent_of_the_mean_size": 12.3, "mean_absolute_difference_in_changes_between_members_as_percent_of_their_mean_size": 48.9}, "rev-vdW-DF2 against r²SCAN+rVV10": {"on_each_member's_sign": {"agree": 2, "disagree": 0}, "on_each_pair's_order": {"agree": 1, "disagree": 0}, "mean_difference": 0.155, "mean_absolute_difference_as_percent_of_the_mean_size": 1.8, "mean_absolute_difference_in_changes_between_members_as_percent_of_their_mean_size": 1.1}, "HSE06 against r²SCAN+rVV10": {"on_each_member's_sign": {"agree": 2, "disagree": 0}, "on_each_pair's_order": {"agree": 1, "disagree": 0}, "mean_difference": 0.17, "mean_absolute_difference_as_percent_of_the_mean_size": 2.0, "mean_absolute_difference_in_changes_between_members_as_percent_of_their_mean_size": 19.1}}}]}